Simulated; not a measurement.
{"formula": "AgBiW2O8", "space_group": "I-4", "property": "dielectric response", "method": {"name": "r²SCAN perturbation theory, at 0 K", "program": "dft", "known_error": "In our tests of r²SCAN on salts of Pb or Bi, without spin–orbit coupling, the static permittivity was typically 17% from the measured one and up to 68% (12 crystals), and no electronic permittivity under 10 was compared with a measurement."}, "notes": ["The indices and the reflectance, at normal incidence, hold well below the gap and above the vibrations, and the polarisability is by Clausius and Mossotti's relation. A single permittivity is a mean over directions, and the single index and the reflectance follow from the mean electronic permittivity. The principal indices are listed lowest first, and the birefringence is their spread.", "Tensors have x along a and y in the plane of a and b, and a Born tensor is that of the atom at its site's listed position, with a row for each direction of the field. An element's sites are numbered in the structure's order.", "The listed frequencies are harmonic, at Γ and transverse, with each degenerate set given once. Stability away from Γ wasn't calculated.", "The static permittivity is for a cell that keeps its shape, so it leaves out any part from a piezoelectric strain.", "The remaining notes are on the crystal's structure and ground state.", "r²SCAN puts Cu's and Ag's filled d levels too high, so such a compound's gap is typically 0.8 to 1.5 eV too narrow, and can close.", "With spin–orbit coupling a gap in r²SCAN is usually too narrow, so it needn't be nearer the real one than the gap without."], "structure": {"cell": {"a": 5.311, "c": 11.467}, "sites": [["Ag", "2a", 0, 0, 0], ["Bi", "2c", 0, 0.5, 0.25], ["W", "2b", 0, 0, 0.5], ["W", "2d", 0, 0.5, 0.75], ["O", "8g", 0.1457, 0.237, 0.4116], ["O", "8g", 0.1592, 0.7371, 0.8331]], "relaxed_in": "r²SCAN", "starting_structure": "a calculated one from the Open Quantum Materials Database"}, "values": {"static_permittivity": 39.2, "electronic_permittivity": 5.01, "ionic_permittivity": 34.2, "refractive_index": 2.24, "principal_refractive_indices": [2.186, 2.263, 2.263], "birefringence": 0.077, "reflectance_below_the_gap": 0.146, "electronic_polarisability_Å3_per_formula_unit": 22.1, "static_permittivity_tensor": [[36.9, 0, 0], [0, 36.9, 0], [0, 0, 43.9]], "electronic_permittivity_tensor": [[5.12, 0, 0], [0, 5.12, 0], [0, 0, 4.78]], "born_charges_e": [{"site": "Ag", "mean": 1.43, "tensor": [[1.44, 0.05, 0], [-0.05, 1.44, 0], [0, 0, 1.43]]}, {"site": "Bi", "mean": 5.8, "tensor": [[5.89, 0.26, 0], [-0.26, 5.89, 0], [0, 0, 5.63]]}, {"site": "W1", "mean": 5.16, "tensor": [[4.75, -0.58, 0], [0.58, 4.75, 0], [0, 0, 5.99]]}, {"site": "W2", "mean": 5.21, "tensor": [[5.79, 0.15, 0], [-0.15, 5.79, 0], [0, 0, 4.04]]}, {"site": "O1", "mean": -2.21, "tensor": [[-1.44, -0.4, 0.43], [-0.63, -2.53, 1.51], [0.6, 1.6, -2.65]]}, {"site": "O2", "mean": -2.2, "tensor": [[-2.37, -1.62, -0.65], [-1.45, -2.6, -0.61], [-0.37, -0.39, -1.62]]}], "infrared_active_frequencies_cm-1": [54, 59, 71, 89, 110, 114, 126, 214, 232, 281, 314, 376, 384, 405, 732, 742, 766, 784], "permittivity_that_each_adds": [10.2, 13.1, 1.17, 3.62, 0.01, 0.33, 1.56, 1.03, 0.75, 0.62, 0.01, 0.06, 0.01, 0.07, 0.78, 0.45, 0.39, 0.03], "other_optical_frequencies_cm-1": [198, 246, 325, 424, 902, 906], "highest_polar_longitudinal_frequency_cm-1": 874}, "ground_state": {"method": "r²SCAN", "program": "dft", "energy_above_hull_meV_per_atom": 11, "magnetic_order": "none"}, "notes_on_the_results": {"notes": ["Of the 34.2 that the ions add to the mean permittivity, 13.1 comes from the vibration at 59 cm⁻¹ (kinetic energy 54% Bi, 18% O, 17% W and 11% Ag), 10.2 from that at 54 cm⁻¹ (50% W, 29% Bi and 17% O) and 3.62 from that at 89 cm⁻¹ (63% Ag and 24% W). The polar vibrations' mean frequency, weighted by what each adds and taken over inverse squares, is 65 cm⁻¹.", "The lowest optical vibration's kinetic energy is 50% W, 29% Bi and 17% O, and the highest one's 100% O.", "The remaining notes are on the crystal's structure and ground state.", "The crystal lies 11 meV per atom above another structure of this formula, one from the Materials Project in space group C2/m."]}, "run_times": {"this_property": ["r²SCAN DFPT Γ-point phonons, permittivity and Born charges with their ground state (12 atoms, 5×5×5 k-mesh, further k-points of its own for the field's response): 84 s on 16 vCPUs (Intel Xeon)."]}}